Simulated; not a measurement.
{"formula": "Eu2VO4(SO4)", "space_group": "I-4m2", "property": "magnetic ground state among collinear orders", "method": {"name": "r²SCAN", "program": "dft", "known_error": "On compounds whose moments are Eu's in our tests, it told rightly whether a magnet has a net moment or is an antiferromagnet in 40 of 65, gave a net moment to 25 of the 51 antiferromagnets, and gave moments to all 6 that have no magnetic order. Its competing phases and elements may have used any of our builds. Put on one zero, their energies agreed within 0.13 meV per atom in nine of ten, but about one magnetic run in fifty ended in another state."}, "notes": ["The moments are spins alone, and a site's is that within a sphere whose radius is about 0.4 of its atom's shortest bond.", "A label such as Eu1 counts that element's sites, in the structure's order.", "r²SCAN can make the volume of a compound of divalent Eu 5% too small. It also binds trivalent Eu too weakly, by about 0.6 eV for each Eu atom beyond its usual error, in our test against measurement.", "r²SCAN can choose the wrong magnetic order in a metal."], "caution": "Some of these results are doubtful; see the notes after them.", "structure": {"cell": {"a": 7.283, "c": 6.338}, "sites": [["Eu", "2a", 0, 0, 0], ["Eu", "2c", 0, 0.5, 0.25], ["V", "2b", 0, 0, 0.5], ["S", "2d", 0, 0.5, 0.75], ["O", "8i", 0.1817, 0, 0.6715], ["O", "8i", 0.3374, 0, 0.1096]], "relaxed_in": "r²SCAN", "starting_structure": "a calculated one, made by putting other elements into a structure from the Materials Project or the Crystallography Open Database and relaxing it with the learned potential PET-OMat"}, "values": {"magnetic_order": "antiferromagnetic", "kind_of_order_is_decided_in_this_method": true, "net_moment_μB_per_formula_unit": 0.0, "site_moments_μB": {"Eu1": [6.4, -6.4], "Eu2": [6.28, -6.28]}, "list_of_orders": [{"order": "spins opposed in half of the Eu1–Eu2 pairs at 3.97 Å, half of the Eu1–Eu1 pairs at 6.05 Å and half of the Eu2–Eu2 pairs at 6.05 Å", "energy_meV_per_magnetic_atom": -10.8}, {"order": "the ground state's order (spins opposed in 1/4 of the Eu1–Eu2 pairs at 3.97 Å, half of the Eu1–Eu1 pairs at 6.05 Å and half of the Eu2–Eu2 pairs at 6.05 Å)", "energy_meV_per_magnetic_atom": -6.7}, {"order": "spins opposed in half of the Eu1–Eu2 pairs at 3.97 Å, all of the Eu1–Eu1 pairs at 6.05 Å and none of the Eu2–Eu2 pairs at 6.05 Å", "energy_meV_per_magnetic_atom": -2.9}, {"order": "parallel spins", "energy_meV_per_magnetic_atom": 0}, {"order": "spins opposed in all of the Eu1–Eu2 pairs at 3.97 Å, none of the Eu1–Eu1 pairs at 6.05 Å and none of the Eu2–Eu2 pairs at 6.05 Å", "energy_meV_per_magnetic_atom": 14.9}]}, "ground_state": {"method": "r²SCAN", "program": "dft", "energy_above_hull_meV_per_atom": 0}, "notes_on_the_results": {"notes": ["By their coarse meshes of k-points, the list's energies can be several meV off.", "Its Eu has a moment of about 6 μB, which marks it as trivalent, or nearly so. The real trivalent ion has no moment in its ground state, since its orbital moment, which is left out here, cancels its spin. r²SCAN also puts its one empty majority-spin 4f level at or just above the Fermi level, which closes any real gap or makes it far too narrow.", "Spins are opposed in 1/4 of the Eu1–Eu2 pairs at 3.97 Å. The spins form (101) layers 1.2 to 3.6 Å apart, two up and two down.", "This is the lowest state found from 11 collinear starts. The list's distances and energies, per Eu, are from rougher runs with fewer k-points, on the structure relaxed from parallel spins. With the full k-points, and relaxed only where that promised a gain, this state lies 6.7 meV per Eu below parallel spins. Relaxing this order promised next to no gain, so its structure is the one to which the parallel start relaxed. The order that is lowest in the list ends 1.8 meV per Eu above this one. The list leaves out further states, from −2.9 up.", "The ground state's Fermi level lies less than 0.1 eV above a gap of about 0.3 eV, with 2 electrons between them for every 24 atoms, and less than 0.1 eV below a gap of about 1.4 eV, with 2 holes between them for every 24 atoms. r²SCAN puts europium's filled 4f states too high, which often closes a gap. In that functional the crystal's electrons nearly fill whole bands, so the real one may well be a semiconductor."]}}